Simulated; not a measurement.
{"formula": "Sc3AgAl2", "space_group": "P4/mmm", "property": "plasma frequency and Fermi velocity", "method": {"name": "r²SCAN", "program": "The DFT code and BoltzTraP2 26.3.1", "known_error": "In our tests on 28 metals, its plasma frequencies missed the measured ones by 13% in the median and were mostly too high, most of all in the magnets Fe and FeSn, at 1.7 and 2.6 times the measured."}, "notes": ["BoltzTraP2 interpolated the bands from 2730 irreducible k-points. The sums over the Fermi surface are at 300 K, without spin–orbit coupling. The plasma frequency is Drude's, unscreened. All electrons are taken to have one mean free path λ, which isn't calculated. Correlations that make electrons heavier are left out."], "values": {"plasma_frequency_eV": 3.32, "rms_fermi_velocity_1e5_m_per_s": 3.4, "resistivity_times_mean_free_path_1e-16_ohm_m2": 17.1, "lowest_plasma_frequency_eV": 3.25, "highest_plasma_frequency_eV": 3.45, "resistivity_times_mean_free_path_along_best_axis_1e-16_ohm_m2": 14.6, "resistivity_times_mean_free_path_along_worst_axis_1e-16_ohm_m2": 18.8}, "structure": {"cell": {"a": 3.273, "c": 10.957}, "sites": [["Sc", "1a", 0, 0, 0], ["Sc", "2g", 0, 0, 0.3328], ["Ag", "1d", 0.5, 0.5, 0.5], ["Al", "2h", 0.5, 0.5, 0.1682]], "relaxed_in": "r²SCAN", "starting_structure": "a calculated one from the Alexandria database"}, "ground_state": {"method": "r²SCAN", "program": "dft", "energy_above_hull_meV_per_atom": 10, "magnetic_order": "none"}, "notes_on_the_results": {"notes": ["The plasma frequency is 3.25 eV in the ab plane and 3.45 along c, with a root mean square of 3.32. On their own k-mesh, these sums have 0.72 states per eV and atom at the Fermi level.", "The resistivity times λ is 18.8 × 10⁻¹⁶ Ω m² in the ab plane and 14.6 along c, with a harmonic mean of 17.1."]}, "run_times": {"this_property": ["r²SCAN single point with band energies, 2 runs (6 atoms, 392 k-points): 8 s (bands at 72 k-points) and 14 s (bands at 180 k-points) on 4 vCPUs (AMD EPYC).", "r²SCAN single point with band energies, 8 runs (6 atoms, 392 k-points): from 7 s (bands at 320 k-points) to 14 s (bands at 1,365 k-points) on 16 vCPUs (AMD EPYC), summing to 80 s.", "BoltzTraP2, band interpolation and Boltzmann transport, 5 runs (6 atoms, 6 bands): from 5 s (72 irreducible k-points) to 89 s (2,730 irreducible k-points) on 4 vCPUs (AMD EPYC), summing to 2.1 min.", "Together these used 31 vCPU-minutes."]}}